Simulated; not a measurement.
{"formula": "In3PTe3", "space_group": "Pmn2_1", "property": "electric field gradients and quadrupole couplings", "method": {"name": "r²SCAN+rVV10", "program": "dft", "known_error": "In our tests on 74 crystals, 83 quadrupole couplings of various elements lay typically 10% from the measured ones, and within 25% four times in five, though small ones can be far off."}, "notes": ["The gradients are for atoms at rest. Vzz is the tensor's principal value of largest size. A coupling is the size of eQVzz/h, for the isotope's tabulated quadrupole moment Q (Stone, IAEA, INDC(NDS)-0833, 2021). A site's number counts its element's sites in the structure's order.", "Spin–orbit coupling is left out, which can move the gradients at and beside In and Te. In our tests it moved some heavy elements' by next to nothing, and Bi's in Bi₂Se₃ by over half.", "The remaining notes are on the crystal's structure and ground state.", "The ground state's two gaps alone don't show whether spin–orbit coupling has inverted the bands."], "caution": "Some of these results are doubtful; see the notes after them.", "values": {"sites": {"In1": {"Vzz_1e21_V_per_m2": 5.06, "asymmetry": 0.54, "Vzz_axis": "towards a neighbouring Te", "isotope": "115In", "quadrupole_coupling_size_MHz": 94.4, "highest_NQR_line_MHz": 15.4}, "In2": {"Vzz_1e21_V_per_m2": -7.03, "asymmetry": 0.11, "Vzz_axis": "towards a neighbouring Te", "isotope": "115In", "quadrupole_coupling_size_MHz": 131, "highest_NQR_line_MHz": 21.8}, "In3": {"Vzz_1e21_V_per_m2": 6.37, "asymmetry": 0.99, "isotope": "115In", "quadrupole_coupling_size_MHz": 119, "highest_NQR_line_MHz": 18.2}, "P": {"Vzz_1e21_V_per_m2": -0.76, "asymmetry": 0.98}, "Te1": {"Vzz_1e21_V_per_m2": -19.3, "asymmetry": 0.4}, "Te2": {"Vzz_1e21_V_per_m2": -18.0, "asymmetry": 0.43}, "Te3": {"Vzz_1e21_V_per_m2": -55.3, "asymmetry": 0.39}}}, "structure": {"cell": {"a": 4.305, "b": 17.345, "c": 6.123}, "sites": [["In", "2a", 0, 0.0549, 0], ["In", "2a", 0, 0.57, 0.0327], ["In", "2a", 0, 0.8169, 0.0387], ["P", "2a", 0, 0.9414, 0.2652], ["Te", "2a", 0, 0.1941, 0.2392], ["Te", "2a", 0, 0.4234, 0.2325], ["Te", "2a", 0, 0.6925, 0.3129]], "relaxed_in": "r²SCAN+rVV10", "starting_structure": "a calculated one, made by putting other elements into a structure from the Materials Project or the Crystallography Open Database and relaxing it with the learned potential PET-OMat"}, "ground_state": {"method": "r²SCAN+rVV10", "program": "dft", "energy_above_hull_meV_per_atom": 16, "magnetic_order": "none"}, "notes_on_the_results": {"notes": ["By Löwdin's projections, In1's p orbital along the axis of Vzz holds 0.55 electrons, and the two across it 0.56 each on average; In2's p orbital along the axis of Vzz holds 0.62 electrons, and the two across it 0.57 each on average; In3's p orbital along the axis of Vzz holds 0.56 electrons, and the two across it 0.59 each on average. These counts move charge from anions to cations, so they compare only between sites with like neighbours, and to about 0.03 electron. In our tests an imbalance of under 0.2 electron followed the gradient poorly.", "Where the asymmetry is near 1, Vzz's sign and axis say little.", "The remaining notes are on the crystal's structure and ground state.", "In r²SCAN+rVV10, a gap as narrow as this crystal's is often half the real one, or less."]}, "run_times": {"this_property": ["r²SCAN+rVV10 single point with electric field gradients (14 atoms, 100 k-points): 18 s on 16 vCPUs (AMD EPYC).", "r²SCAN+rVV10 single point (14 atoms, 100 k-points): 20 s on 16 vCPUs (AMD EPYC).", "Together these used 10 vCPU-minutes."]}}